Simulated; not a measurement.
{"step": "NH3* + Br* → NH2* + HBr*", "face": "Al₃Ti(110)", "about": "Part of a network of reactions for the thermal atomic layer deposition of Al3Ti on itself. The slab was cut from the crystal at rev-vdW-DF2's lattice (a = 3.833, c = 8.610 Å), and is 8.1 Å thick, with its lowest 57% of atoms held and Al outermost. In rev-vdW-DF2 it had the lowest surface energy of 23 endings of 9 low-index faces that aren't polar, each in its smallest cell, at chemical potentials midway between those of the film's equilibria with its two neighbouring solids. In rev-vdW-DF2's tests of this slab with Cl, CO and an adatom, a finer k-mesh than the energies' moved an energy of adsorption by up to 0.03 eV (1.9%), a wider cell (where the site was the same) by 0.007 eV (0.5%), and more held layers by 0.07 eV (4.5%), where the percentages are of those energies' mean size.", "method": "Plane-wave PAW DFT in our DFT code. rev-vdW-DF2 made the structures and vibrations, from starts that learned potentials proposed, and r²SCAN+rVV10, optB88-vdW and RPBE are single points on those structures. optB88-vdW is close kin to rev-vdW-DF2, so their agreement shows little, and RPBE has no dispersion, so it binds large fragments too weakly. A star marks what is adsorbed. Each fragment is alone in its cell on a clean face, where a film that grows is crowded and rough. Energies are electronic, with no zero-point energy unless they say so. The slab is Al66Ti18, with its lowest 48 atoms held, in a cell of 1.40 nm² by 25 Å, with a dipole correction. Its k-mesh is 2×2 shifted for structures and 3×3 shifted for energies, which are extrapolated from a Gaussian smearing of 0.2 eV. Each energy had a search for lower electronic states. rev-vdW-DF2's also tested for a magnet, and the other methods have spin only where it found one. Wavenumbers are with the slab held still, so by the reduced mass the stretch of a bond to one of its atoms is too low, by up to about half where that atom is much the lighter. Reactants and products are each at their lowest found, and apart, from runs that aren't among those timed here. Atoms count as bonded within 1.22 times the sum of their covalent radii plus 0.1 Å, and hollows of different stacking aren't told apart.", "search": "The learned potential PET-MAD began 18 scans and 40 guesses with the bonds half made, and refined the lowest, which it also tried at 24 other places. Another learned potential climbed from 32 copies of the lowest tops. DFT tried 2 of the lowest paths, and a lower one may exist. Moves between sites and conformers are taken to be faster than the step. One calculator jumped between all these structures, which is the likely cause of any warning on its trajectory's energy.", "known_errors": ["Against 15 barriers of small molecules on Ru, Rh, Ir and NiAl, derived from measurements (three are those of functionals that match molecular beams, one of them RPBE), the mean absolute error was 0.41 eV (46% of the mean size) in rev-vdW-DF2, 0.50 (55%) in r²SCAN+rVV10, 0.35 (39%) in optB88-vdW and 0.16 (18%) in RPBE. On average rev-vdW-DF2 put the 7 from the gas 0.56 eV (77%) too low, the 5 splittings on the surface 0.29 eV (31%) too low and the 3 recombinations 0.28 eV (22%) too high. In rev-vdW-DF2, 29 differences between them of over 0.2 eV (0.87 on average) were 58% off, and 86% had the right sign. So rev-vdW-DF2 missed our pass mark (0.2 eV and 25%, with differences under 50% off and 85% right in sign). RPBE met it. Trends between faces are barely tested. No measured case had a halogen, a precursor or a large ligand, or was on Mo or a silicide.", "A random 162 steps were searched again on PET-MAD alone, about three times as hard and from another seed. In rev-vdW-DF2 its top was over 0.1 eV lower (about 14% of a typical barrier) in 24, and that much higher in 11. Only 10 of the lower ones were converged saddles that lead to the products, and those were at most 0.5 eV lower.", "As a test of the program alone, VASP made r²SCAN+rVV10 single points on the same structures for 1099 steps of smaller fragments without spin. Its barriers differed from our DFT code's by a mean 0.004 eV (0.6% of their mean size), and by at most 0.03."], "outcome": "The top is a saddle that was converged on DFT's forces, with a negative curvature along its mode. DFT relaxations from its two sides gave the structures before and after it. Those could stop at 0.05 eV/Å, so either may be a shelf and no true minimum.", "top_above_the_reactants_eV": {"rev-vdW-DF2": 1.43, "r²SCAN+rVV10": 1.56, "optB88-vdW": 1.43, "RPBE": 1.49, "range": "0.13 eV, 9% of their mean size (0.13 eV without RPBE)"}, "reaction_energy_eV": {"rev-vdW-DF2": 1.02, "r²SCAN+rVV10": 1.11, "optB88-vdW": 1.0, "RPBE": 1.05, "range": "0.11 eV, 11% of their mean size (0.11 eV without RPBE)", "signs": "agree"}, "rates": {"about": "By transition-state theory, at kT/h over the highest in free energy of the top and the two sides, with no tunnelling, diffusion or count of equivalent paths. Where two fragments meet, a constant is per site, and is to be multiplied by both coverages. The adsorbate's atoms vibrate harmonically on a rigid slab, with imaginary modes and those under 50 cm⁻¹ raised to that, which understates the entropy of what is loosely bound.", "°C": [200, 300, 400], "forward": {"rev-vdW-DF2_zero_point_change_to_the_top_eV": -0.16, "rev-vdW-DF2_prefactor_over_the_top_at_300_°C_per_s": "5.5e+11", "log10_rate_constant_per_s": {"rev-vdW-DF2": [-1.7, 0.6, 2.3], "r²SCAN+rVV10": [-3.1, -0.5, 1.3], "optB88-vdW": [-1.8, 0.6, 2.3], "RPBE": [-2.4, 0.1, 1.8], "range": [1.4, 1.1, 1.0], "range_without_RPBE": [1.4, 1.1, 1.0]}}, "backward": {"rev-vdW-DF2_zero_point_change_to_the_top_eV": -0.01, "rev-vdW-DF2_prefactor_over_the_top_at_300_°C_per_s": "2.2e+12", "log10_rate_constant_per_s": {"rev-vdW-DF2": [8.1, 8.8, 9.4], "r²SCAN+rVV10": [7.7, 8.5, 9.1], "optB88-vdW": [7.9, 8.7, 9.2], "RPBE": [7.8, 8.6, 9.1], "range": [0.4, 0.3, 0.3], "range_without_RPBE": [0.4, 0.3, 0.3]}}}, "in_rev-vdW-DF2": {"apart": {"NH3*": "N to 1 Al", "Br*": "Br to 2 Al", "HBr*": "no bond to the slab", "NH2*": "N to 2 Al"}, "along_the_path": {"before": {"eV_against_the_top_on_the_structures_mesh": -1.58, "parting_N1–H2_Å": 1.04, "forming_H2–Br5_Å": 2.35, "bonded": "N to 1 Al; Br to 1 Al"}, "top": {"eV_against_the_top_on_the_structures_mesh": 0.0, "parting_N1–H2_Å": 1.68, "forming_H2–Br5_Å": 1.55, "bonded": "N to 2 Al; Br to 1 Al"}, "after": {"eV_against_the_top_on_the_structures_mesh": -0.45, "parting_N1–H2_Å": 3.4, "forming_H2–Br5_Å": 1.49, "bonded": "N to 2 Al"}}, "at_the_top": {"bonds_to_the_slab_Å": {"N1–Al(s)": [1.97, 2.39], "Br5–Al(s)": [2.98]}, "own_bonds_Å": {"N1–H3": 1.03, "N1–H4": 1.03, "H2–Br5": 1.55}, "bader_charge_e": -0.87, "bader_charges_e": {"N1": -1.48, "H2": 0.24, "H3": 0.37, "H4": 0.37, "Br5": -0.38}, "work_function_eV": {"clean": 4.3, "with_it": 4.15}, "largest_move_of_a_slab_atom_Å": 0.08, "wavenumbers_cm-1": "347i 22 49 66 116 391 522 577 600 825 913 1358 1478 3330 3432", "structure_Å": "N1 0.00 0.00 1.69; H2 -1.52 0.12 2.41; H3 0.32 0.83 2.21; H4 0.23 -0.85 2.22; Br5 -2.97 0.26 2.93; Al(s) -1.01 0.06 0.00; Al(s) 1.70 0.07 0.01; Al(s) -3.72 0.08 0.06"}}, "notes_on_the_results": {"doubts": ["The minimum just before the top, with the reactants side by side, lies 0.15 eV below them apart, so the barrier from there is that much higher."]}, "run_times": ["a search for a fragment's poses with the learned potential PET-MAD (88 atoms): 188 s on 16 vCPUs (Intel Xeon).", "a search for a step's saddles with the learned potential PET-MAD (89 atoms): 1,797 s on 16 vCPUs (AMD EPYC).", "rev-vdW-DF2 search for a saddle and its ends in our DFT code, with the learned potential PET-MAD choosing the steps (89 atoms): 2,983 s on 16 vCPUs (Intel Xeon).", "rev-vdW-DF2 relaxation of a slab in our DFT code (84 atoms): 22 s on 16 vCPUs (AMD EPYC).", "rev-vdW-DF2 single point on a slab in our DFT code, with a search for lower electronic states, 3 runs (84 to 89 atoms): 16 to 280 s each on 16 vCPUs (AMD EPYC, Intel Xeon).", "r²SCAN+rVV10 single point on a slab in our DFT code, with a search for lower electronic states, 2 runs (84 to 89 atoms): 87 to 169 s each on 16 vCPUs (AMD EPYC).", "optB88-vdW single point on a slab in our DFT code, with a search for lower electronic states, 2 runs (84 to 89 atoms): 23 to 33 s each on 16 vCPUs (AMD EPYC).", "RPBE single point on a slab in our DFT code, with a search for lower electronic states, 2 runs (84 to 89 atoms): 21 to 46 s each on 16 vCPUs (AMD EPYC, Intel Xeon).", "searches for saddles and their ends with a learned potential, and not DFT (89 atoms): 46 s on one shared H100.", "rev-vdW-DF2 force constants of an adsorbate by finite differences in our DFT code (89 atoms): 371 s on 16 vCPUs (AMD EPYC)."]}